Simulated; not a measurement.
{"material": "MnPt₃ on CdSe(000-1)", "family": "metallic compounds on III–V and II–VI semiconductors", "design": {"semiconductor": "CdSe", "face": "(000-1)", "contact": "MnPt3"}, "method": "Our DFT code. The contact is strained by up to 7% to fit the semiconductor's face, in up to eight orientations. For each, the learned potential PET-MAD searches where the two crystals end and how their outer atoms lie. Cells are ranked by its interface energy plus its energy for straining 1 nm of the contact. The lowest four, of those within 0.4 J/m² of the lowest, are relaxed in r²SCAN with PAW at 480 eV. Each alternates semiconductor and contact, with no vacuum and two interfaces, which are searched separately. Unless the face is polar, its barrier is the mean of the two. The electrostatic potential in the semiconductor's middle places the bulk's HSE06 band edges against r²SCAN's Fermi level, and the result is the mean over the cells. A cell's k-mesh is shifted to leave out the zone's centre and its other high-symmetry points, so that r²SCAN's narrow gap holds the Fermi level back less. VASP supplied the edges' small steps from the k-mesh to the true extrema, and the valence edge's rise by spin–orbit coupling.", "check_against_measurements": {"summary": "This method failed its comparison with measurements on such contacts. Against 47 published barriers of cleanly laid contacts on III–V crystals, nearly all pure metals and two on an antimony-covered face, it was 0.30 eV off (root mean square), and 0.19 eV too low on average. The difference between two contacts on one crystal was 0.22 eV off, which is worse than the 0.17 eV of predicting none, though the difference between two semiconductors under one metal did beat that. These compounds, the ordered alloys and interface energies are unchecked. So these values are this method's, and aren't known to be a real contact's.", "properties": {}}, "no_result": "2 of its 3 cells gave no result, as their electrons didn't reach self-consistency, their distances or energies were impossible, or their runs were lost.", "run_times": ["structure search with the learned potential PET-MAD, 3 runs (121 to 228 atoms): 461 to 1,488 s each on 16 vCPUs (AMD EPYC, Intel Xeon).", "a step, with no result: 13,878 s on 60 vCPUs (AMD EPYC).", "r²SCAN relaxation in our DFT code (153 atoms): 1,992 s on 16 vCPUs (AMD EPYC).", "r²SCAN single point in our DFT code (153 atoms): 761 s on 60 vCPUs (AMD EPYC).", "r²SCAN relaxation in our DFT code, with no result: 7,196 s on 16 vCPUs (AMD EPYC)."]}